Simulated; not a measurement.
{"material": "amorphous Al₆₉Si₂₃Ca₈ oxide", "nominal_atomic_percent": {"Al": 26.8, "Ca": 3.11, "O": 61.17, "Si": 8.93}, "how_its_cells_were_made": "The learned potential PET-MAD-S 1.6 cooled 6 melts of about 100 atoms (starting temperature 3500 to 4000 K) at 77 to 89 K/ps, with its pressure corrected to DFT's, to 45% of their starting temperature, and then to 300 K in a few ps. VASP, in r²SCAN+rVV10 without spin, then relaxed each glass's atoms and volume at 0 K. Springs kept the hot anions from pairing. So fast a quench leaves more disorder than a real glass has, and the composition may really crystallise or unmix.", "cell": "Number 3 of 6. One cell's values scatter about the glass's.", "atoms_in_the_cell": {"Al": 26, "Ca": 3, "O": 60, "Si": 9}, "structure": {"method": "A learned potential's quench, last relaxed in r²SCAN+rVV10 by our DFT code.", "cubic_cell_side_angstrom": 10.523, "positions_angstrom": {"Al": [[1.28, 4.57, 9.2], [2.27, 10.2, 4.35], [2.03, 4.05, 1.77], [7.75, 1.48, 7.14], [6.02, 6.57, 5.09], [1.67, 8.36, 7.08], [9.54, 7.52, 2.14], [2.15, 9.43, 9.99], [6.25, 3.6, 3.63], [0.92, 2.09, 0.08], [10.31, 7.65, 9.41], [4.12, 10.27, 6.42], [4.27, 4.44, 5.43], [4.67, 9.02, 3.34], [6.98, 9.17, 6.0], [3.98, 3.89, 10.43], [3.91, 5.76, 7.82], [8.17, 4.09, 5.52], [0.06, 2.89, 7.42], [8.3, 6.58, 7.42], [10.4, 4.84, 3.64], [9.85, 5.47, 0.51], [3.59, 1.09, 0.04], [7.51, 9.29, 3.24], [8.04, 9.4, 8.87], [4.71, 8.95, 8.55]], "Ca": [[9.83, 8.27, 4.99], [7.54, 3.85, 8.8], [8.94, 1.54, 3.94]], "O": [[8.26, 4.7, 0.3], [1.07, 8.72, 8.78], [4.0, 10.05, 4.73], [4.11, 2.34, 9.37], [0.39, 2.46, 5.74], [8.86, 7.92, 8.46], [2.39, 6.54, 7.01], [6.02, 10.04, 2.55], [3.86, 1.35, 6.96], [0.79, 4.56, 7.39], [8.69, 4.94, 6.95], [4.57, 7.61, 2.23], [1.21, 3.66, 3.29], [5.72, 4.23, 10.31], [3.23, 9.12, 7.45], [3.59, 4.93, 1.56], [0.1, 7.24, 6.88], [8.71, 10.29, 2.25], [7.25, 1.03, 0.58], [2.63, 2.75, 0.74], [7.01, 6.1, 8.55], [3.9, 9.9, 9.84], [8.03, 9.96, 4.8], [6.44, 8.7, 9.35], [9.94, 1.67, 0.9], [5.93, 8.31, 4.48], [7.92, 10.25, 7.34], [2.26, 6.64, 2.77], [0.12, 5.9, 9.43], [6.27, 2.09, 7.94], [4.72, 1.36, 1.33], [6.83, 4.96, 4.83], [5.57, 9.53, 7.03], [9.08, 10.06, 10.07], [0.47, 5.81, 4.94], [4.47, 5.76, 4.03], [4.9, 3.12, 4.54], [7.53, 7.45, 6.11], [1.98, 1.36, 4.11], [9.05, 2.3, 7.99], [8.26, 7.74, 3.21], [3.02, 4.94, 9.29], [9.11, 3.83, 4.06], [9.5, 7.37, 0.44], [4.44, 3.95, 7.33], [6.43, 6.62, 0.51], [2.75, 9.32, 2.87], [7.75, 2.38, 5.66], [1.83, 8.2, 0.65], [0.35, 8.4, 2.86], [6.38, 4.69, 2.29], [4.64, 7.12, 8.91], [0.95, 2.79, 8.98], [2.56, 3.93, 5.43], [10.05, 5.8, 2.26], [1.84, 0.56, 10.49], [4.88, 6.05, 6.36], [6.86, 2.05, 2.93], [1.34, 9.29, 5.55], [0.73, 4.23, 0.56]], "Si": [[4.68, 2.41, 7.82], [3.87, 6.23, 2.62], [6.73, 5.03, 0.82], [1.83, 8.12, 2.24], [6.18, 1.05, 1.85], [0.95, 5.89, 6.47], [6.19, 7.07, 9.52], [8.8, 0.51, 0.8], [1.67, 2.79, 4.75]]}}, "density": {"method": "The volume that VASP's r²SCAN+rVV10 gave after the learned potential's quench.", "known_error": "It was 4% from the measured density (root mean square) in 45 oxide glasses and dense films.", "g_per_cm3": 2.9}, "thermal_conductivity": {"method": "Calculated by the harmonic theory of Allen and Feldman, in r²SCAN+rVV10 without spin, by our plane-wave PAW DFT code. That relaxed the cell's atoms again at its volume, to 0.003 eV/Å, and found its force constants by perturbation theory, at 500 eV and Γ. They were interpolated to 4×4×4 wavevectors, with the long-ranged forces of the Born charges. A mode's diffusivity sums its couplings to the others by the heat flux, and we gave that sum's delta function a Gaussian's standard deviation of 1.5 meV, which is four spacings of the lower half of the modes. The modes have Bose–Einstein statistics, and the structure is frozen at every temperature. Anharmonicity, the long free paths of sound waves, any electrons' heat and a film's interfaces are left out.", "known_error": "It usually reads low, and it failed its check on films. For about 55 bulk oxide glasses at room temperature, it gave a median 0.8 of the measured value, and 0.65 to 1.1 for eight in ten. About a quarter of those were measured as diffusivities, which we multiplied by our own heat capacities. For 19 oxide and nitride films the median was 0.8 too, but that range was 0.5 to 1.6, and it predicted the changes between one laboratory's films no better than assuming none. In–Zn and In–Ga–Zn oxides read 0.45 to 0.75, and no oxide of Hf or Zr could be checked. Other temperatures are nearly unchecked, and the cold values can be much lower still, as Si₃N₄'s was at 100 K.", "at_300_k_w_per_m_k": 1.19, "along_x_y_and_z_at_300_k_w_per_m_k": [1.15, 1.2, 1.21], "by_temperature_w_per_m_k": {"100 K": 0.494, "150 K": 0.75, "200 K": 0.942, "250 K": 1.08, "300 K": 1.19, "400 K": 1.32, "500 K": 1.4, "600 K": 1.45}}, "dielectric_response": {"method": "Perturbation theory in r²SCAN+rVV10 by our DFT code, on a shifted 2×2×2 mesh, with the ions' part from the harmonic modes at Γ. One soft mode can dominate that part in a cell.", "known_error": "These weren't themselves checked against measurements. In 356 oxide cells both constants were a median 2% above those of a method in VASP, whose static constant erred by about 25% against measured oxides. That one was 1.6 to 1.8 times too high for five of nine films with much La or Zr, and only 0.4 to 0.6 of the four highest measured constants, those of Nb₂O₅, SrTa₂O₆, LaLuO₃ and a bismuth borate.", "electronic_dielectric_constant": 2.65, "static_dielectric_constant": 7.29, "mean_born_charges_e": {"Al": 2.73, "Ca": 2.33, "O": -1.77, "Si": 3.14}}, "run_times": ["r²SCAN+rVV10 relaxation, perturbation theory with a field and Allen–Feldman sums in our DFT code (98 atoms): 319 s on 16 vCPUs (AMD EPYC)."]}